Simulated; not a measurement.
{"formula": "C21H40N8O11", "space_group": "P1", "property": "band gap", "method": {"name": "HSE06, without phonons or spin–orbit coupling, but for the values that name the coupling", "program": "dft", "known_error": "In our tests on crystals of molecules or rare-gas atoms, HSE06's gap was 2 to 4.6 eV narrower than our G₀W₀'s and 3.8 narrower than one measured band gap, though 0.3 above one edge of absorption."}, "notes": ["Coordinates of k are in the reciprocal axes of the conventional cell."], "values": {"band_gap_eV": 5.94, "gap_type": "direct", "valence_top_at": "zone-boundary point k = (0, 0.5, 0)", "conduction_bottom_at": "zone-boundary point k = (0, 0.5, 0)", "least_direct_gap_eV": 5.94, "band_gap_with_spin_orbit_eV": 5.94}, "structure": {"cell": {"a": 7.437, "b": 8.992, "c": 10.314, "alpha": 86.31, "beta": 78.66, "gamma": 79.66}, "sites": [["C", "1a", 0, 0, 0], ["C", "1a", -0.007, 0.6108, 0.3352], ["C", "1a", 0.1513, 0.6359, 0.5136], ["C", "1a", 0.1747, 0.5912, 0.6525], ["C", "1a", 0.3104, 0.2122, 0.136], ["C", "1a", 0.3247, 0.2358, 0.3757], ["C", "1a", 0.3799, 0.5867, 0.9864], ["C", "1a", 0.3837, 0.1331, 0.2563], ["C", "1a", 0.4008, 0.3237, 0.9129], ["C", "1a", 0.4465, 0.9215, 0.6554], ["C", "1a", 0.4792, 0.4712, 0.8853], ["C", "1a", 0.4753, 0.2206, 0.7949], ["C", "1a", 0.4813, 0.3284, 0.3583], ["C", "1a", 0.6032, 0.9709, 0.7103], ["C", "1a", 0.6546, 0.2107, 0.3141], ["C", "1a", 0.6929, 0.0009, 0.1561], ["C", "1a", 0.7334, 0.8337, 0.7526], ["C", "1a", 0.8345, 0.5351, 0.3129], ["C", "1a", 0.9059, 0.9802, 0.1434], ["C", "1a", 0.9411, 0.7806, 0.3113], ["C", "1a", 0.9459, 0.156, 0.9427], ["H", "1a", -0.0082, 0.2804, 0.7729], ["H", "1a", 0.0522, 0.7519, 0.1163], ["H", "1a", 0.0495, 0.5586, 0.7131], ["H", "1a", 0.1087, -0.0169, 0.5996], ["H", "1a", 0.1197, 0.5694, 0.2639], ["H", "1a", 0.1447, 0.1073, 0.7788], ["H", "1a", 0.1512, 0.9745, 0.9912], ["H", "1a", 0.2116, 0.6849, 0.6981], ["H", "1a", 0.1865, 0.302, 0.3777], ["H", "1a", 0.2495, 0.3481, 0.9213], ["H", "1a", 0.2875, 0.4941, 0.6493], ["H", "1a", 0.3214, 0.1663, 0.4665], ["H", "1a", 0.3285, 0.0273, 0.2745], ["H", "1a", 0.4308, 0.7378, 0.1085], ["H", "1a", 0.4039, 0.81, 0.501], ["H", "1a", 0.4554, 0.5177, 0.7886], ["H", "1a", 0.4663, 0.4172, 0.2814], ["H", "1a", 0.4873, 0.381, 0.4491], ["H", "1a", 0.5337, 0.0328, 0.9132], ["H", "1a", 0.5759, 0.2364, 0.0461], ["H", "1a", 0.6287, 0.6265, 0.0232], ["H", "1a", 0.6288, 0.4497, 0.8827], ["H", "1a", 0.6327, 0.8494, 0.4899], ["H", "1a", 0.6651, 0.7755, 0.8392], ["H", "1a", 0.6815, 0.0322, 0.6301], ["H", "1a", 0.7064, 0.151, 0.3988], ["H", "1a", 0.7043, 0.581, 0.378], ["H", "1a", 0.7223, 0.3272, 0.6242], ["H", "1a", 0.7664, 0.2578, 0.25], ["H", "1a", 0.7804, 0.7552, 0.6719], ["H", "1a", 0.8556, 0.8691, 0.7763], ["H", "1a", 0.8166, 0.5509, 0.2103], ["H", "1a", 0.875, 0.4336, 0.9833], ["H", "1a", 0.868, 0.4145, 0.3352], ["H", "1a", 0.9146, 0.2292, 0.5786], ["H", "1a", 0.9444, 0.0597, 0.2038], ["H", "1a", 0.9638, 0.9178, 0.9399], ["H", "1a", 0.9539, 0.4995, 0.5244], ["H", "1a", 0.998, 0.5591, 0.9732], ["H", "1a", 0.9891, 0.9691, 0.4933], ["O", "1a", 0.0215, 0.0404, 0.5481], ["O", "1a", 0.1426, 0.2356, 0.1356], ["O", "1a", 0.2068, 0.6182, 0.0087], ["O", "1a", 0.2459, 0.7207, 0.4413], ["O", "1a", 0.2828, 0.9382, 0.7173], ["O", "1a", 0.4798, 0.2743, 0.6808], ["O", "1a", 0.6243, 0.9237, 0.0896], ["O", "1a", 0.8145, 0.2479, 0.0019], ["O", "1a", 0.8587, 0.8676, 0.4012], ["O", "1a", 0.8544, 0.332, 0.6053], ["O", "1a", 0.8786, 0.54, 0.9591], ["N", "1a", 0.0226, 0.5775, 0.4687], ["N", "1a", 0.0435, 0.189, 0.8255], ["N", "1a", 0.4399, 0.2535, 0.0363], ["N", "1a", 0.4867, 0.6513, 0.0472], ["N", "1a", 0.4986, 0.8564, 0.5393], ["N", "1a", 0.532, 0.0732, 0.819], ["N", "1a", 0.587, 0.1044, 0.2396], ["N", "1a", 0.9756, 0.8269, 0.1854]], "relaxed_in": "r²SCAN+rVV10", "starting_structure": "a measured one from the Crystallography Open Database"}, "ground_state": {"method": "r²SCAN+rVV10", "program": "dft", "energy_above_hull_meV_per_atom": 109, "band_gap_eV": 4.77, "magnetic_order": "none"}, "notes_on_the_results": {"notes": ["The valence bands are as high at the zone-boundary point k = (0, 0, 0.5), to within 0.01 eV.", "Spin–orbit coupling doesn't change the gap in r²SCAN on this structure, and so is taken not to change HSE06's.", "The remaining notes are on the crystal's structure and ground state.", "Its volume ends 5% smaller than in the measured structure from which it began. The calculation leaves out thermal and zero-point expansion."]}, "run_times": {"this_property": ["HSE06 single point with band energies (80 atoms, 12 k-points, bands at 7 k-points): 69 s on 32 vCPUs (Intel Xeon).", "r²SCAN single point, 2 runs (80 atoms): 18 s (18 k-points) and 31 s (60 k-points) on 16 vCPUs (AMD EPYC).", "r²SCAN single point with band energies, 2 runs (80 atoms, 18 k-points): 65 s (bands at 95 k-points) and 1.7 min (bands at 67 k-points) on 16 vCPUs.", "r²SCAN+SOC single point with band energies (80 atoms, 18 k-points, with a search for the band edges over many further k-points): 2.3 min on 16 vCPUs (AMD EPYC).", "Together these used 2.2 vCPU-hours.", "Of these, the runs added for a study of the band edges with spin–orbit coupling (methods run: r²SCAN, r²SCAN+SOC) used 94 vCPU-minutes.", "A calculation may also rest on runs that weren't added for it."]}}